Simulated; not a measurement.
{"formula": "TiAgAl2", "space_group": "P4/mmm", "property": "electric field gradients and quadrupole couplings", "method": {"name": "r²SCAN", "program": "dft", "known_error": "In our tests on 74 crystals, 83 quadrupole couplings of various elements lay typically 10% from the measured ones, and within 25% four times in five, though small ones can be far off."}, "notes": ["The gradients are for atoms at rest. Vzz is the tensor's principal value of largest size. A coupling is the size of eQVzz/h, for the isotope's tabulated quadrupole moment Q (Stone, IAEA, INDC(NDS)-0833, 2021)."], "caution": "Some of these results are doubtful; see the notes after them.", "values": {"sites": {"Ti": {"Vzz_1e21_V_per_m2": -0.24, "asymmetry": 0.0, "isotope": "49Ti", "quadrupole_coupling_size_MHz": 1.45, "highest_NQR_line_MHz": 0.31}, "Ag": {"Vzz_1e21_V_per_m2": 7.88, "asymmetry": 0.0}, "Al": {"Vzz_1e21_V_per_m2": 2.34, "asymmetry": 0.01, "Vzz_axis": "at right angles to c", "isotope": "27Al", "quadrupole_coupling_size_MHz": 8.29, "highest_NQR_line_MHz": 2.49}}}, "structure": {"cell": {"a": 4.086, "c": 3.821}, "sites": [["Ti", "1a", 0, 0, 0], ["Ag", "1c", 0.5, 0.5, 0], ["Al", "2e", 0, 0.5, 0.5]], "relaxed_in": "r²SCAN", "starting_structure": "a calculated one from the Alexandria database"}, "ground_state": {"method": "r²SCAN", "program": "dft", "energy_above_hull_meV_per_atom": 53, "magnetic_order": "none"}, "notes_on_the_results": {"notes": ["Among the atoms of Al, Vzz lies along 2 different directions.", "By Löwdin's projections, Al's p orbital along the axis of Vzz holds 0.73 electrons, and the two across it 0.88 each on average. These counts move charge from anions to cations, so they compare only between sites with like neighbours, and to about 0.03 electron. In our tests an imbalance of under 0.2 electron followed the gradient poorly.", "At Ti and Ag, a coarser mesh of k-points may change the gradient by up to a quarter, or by 0.04 × 10²¹ V/m² where it is small."]}, "run_times": {"this_property": ["r²SCAN single point with electric field gradients (4 atoms, 15,870 k-points): 13 s on 16 vCPUs (AMD EPYC).", "r²SCAN single point with electric field gradients (4 atoms, 5,880 k-points): 20 s on 4 vCPUs (AMD EPYC).", "r²SCAN single point (4 atoms, 3,072 k-points): 16 s on 4 vCPUs (AMD EPYC).", "Together these used 5.9 vCPU-minutes."]}}